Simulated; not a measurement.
{"formula": "LiCaSnN", "space_group": "I4mm", "property": "plasma frequency and Fermi velocity", "method": {"name": "r²SCAN", "program": "The DFT code and BoltzTraP2 26.3.1", "known_error": "In our tests on 28 metals, its plasma frequencies missed the measured ones by 13% in the median and were mostly too high, most of all in the magnets Fe and FeSn, at 1.7 and 2.6 times the measured."}, "notes": ["BoltzTraP2 interpolated the bands from 264 irreducible k-points. The sums over the Fermi surface are at 300 K, without spin–orbit coupling. The plasma frequency is Drude's, unscreened. All electrons are taken to have one mean free path λ, which isn't calculated. Correlations that make electrons heavier are left out."], "values": {"plasma_frequency_eV": 4.93, "rms_fermi_velocity_1e5_m_per_s": 8.48, "resistivity_times_mean_free_path_1e-16_ohm_m2": 18.5, "lowest_plasma_frequency_eV": 2.12, "highest_plasma_frequency_eV": 5.85, "resistivity_times_mean_free_path_along_best_axis_1e-16_ohm_m2": 13.5, "resistivity_times_mean_free_path_along_worst_axis_1e-16_ohm_m2": 70.3}, "structure": {"cell": {"a": 3.56, "c": 11.003}, "sites": [["Li", "2a", 0, 0, 0], ["Ca", "2a", 0, 0, 0.3292], ["Sn", "2a", 0, 0, 0.6357], ["N", "2a", 0, 0, 0.8255]], "relaxed_in": "r²SCAN", "starting_structure": "a calculated one from the Alexandria database"}, "ground_state": {"method": "r²SCAN", "program": "dft", "energy_above_hull_meV_per_atom": 0, "magnetic_order": "none"}, "notes_on_the_results": {"notes": ["The plasma frequency is 5.85 eV in the ab plane and 2.12 along c, with a root mean square of 4.93. On their own k-mesh, these sums have 0.23 states per eV and atom at the Fermi level.", "The resistivity times λ is 13.5 × 10⁻¹⁶ Ω m² in the ab plane and 70.3 along c, with a harmonic mean of 18.5."]}, "run_times": {"this_property": ["r²SCAN single point with band energies, 3 runs (4 atoms, 800 k-points): from 13 s (bands at 100 k-points) to 19 s (bands at 320 k-points) on 4 vCPUs (Intel Xeon), summing to 49 s.", "BoltzTraP2, band interpolation and Boltzmann transport, 2 runs (4 atoms, 2 bands): 6 s (264 irreducible k-points) and 8 s (100 irreducible k-points) on 4 vCPUs (Intel Xeon).", "Together these used 4.2 vCPU-minutes."]}}